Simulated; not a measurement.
{"series": "The Ga–Ni system: Hall coefficients", "what_changes": "the structure, and the share of Ni where the formulas differ", "about": "These values are gathered from the members' own records, and the series may have further members that aren't given here. A pair of members is compared in the methods that have both. The methods disagree on it if two put it in opposite orders, each by more than any stated margin, and it's otherwise too close to tell if one is within that margin. Signs are counted likewise. A percentage is null where the mean size is within the margin. Agreement between methods doesn't show that they're right.", "quantities": [{"quantity": "the mean weak-field Hall coefficient at 295 K, for equal mean free paths, in 1e-10 m³/C", "methods_and_checks": ["Plane-wave PAW DFT, on perfect crystals at zero pressure, some of which may really be disordered, or stable only at another pressure or temperature. The main method is r²SCAN. Every method takes the main one's 0 K lattice. The transport is semiclassical, and the scattering isn't calculated: all states are assumed to have equal paths. The mean is a third of the Hall tensor's trace, and is negative for electrons. Our Hall coefficients missed their lab check, which was fixed beforehand for equal paths. In 15 nonmagnetic compounds at room temperature, two of them silicides and none an aluminide, the main method's differed from the measured ones by a median 59%, with one sign wrong, and 5 of 14 elements' signs were wrong too. For equal times the compounds' differed by 57%, with no sign wrong. With the phonons' own scattering they differed by 39%, with no sign wrong, in the 14 that gave a value. Most of the measurements are of films or were read off figures, and three doubtful ones were left out. Other studies of three of our worst misses, which we looked for only afterwards, differ from those used by up to tenfold and lie nearer to ours, so these figures may overstate our errors up to twofold."], "members": [{"member": "NiGa5 (I4/mcm)", "note": "The mean Hall coefficient's sign depends on the scattering: r²SCAN's for equal paths is the opposite of that for equal times, and so may be wrong. In r²SCAN its bands' parts of the mean Hall coefficient for equal paths nearly cancel, so unequal scattering could change even its sign. In r²SCAN its ρλ differs 2.6-fold between directions, so a polycrystal's Hall coefficient can lie far from this mean.", "r²SCAN": -1.5, "PBEsol": -0.678, "LAK": -2.54, "HSE06": -2.02, "r²SCAN with spin–orbit coupling": -1.25}, {"member": "Ni2Ga3 (P-3m1)", "note": "In HSE06 the program warned of a possible lower state, with a gap or unpaired spins, though true metals can get that warning too. None was searched for.", "r²SCAN": 2.17, "PBEsol": 1.98, "LAK": 2.69, "HSE06": 1.83, "r²SCAN with spin–orbit coupling": 2.19}, {"member": "Ni13Ga9 (C2/m)", "note": "In HSE06 the program warned of a possible lower state, with a gap or unpaired spins, though true metals can get that warning too. None was searched for. In r²SCAN its bands' parts of the mean Hall coefficient for equal paths nearly cancel, so unequal scattering could change even its sign. In LAK the Hall tensor's terms change sharply with energy, which our row of energies may not resolve, so at 295 K it may be 10% off or more.", "r²SCAN": -0.408, "PBEsol": -0.322, "LAK": -0.441, "HSE06": -0.268, "r²SCAN with spin–orbit coupling": -0.406}, {"member": "Ni5Ga3 (Cmmm)", "note": "In HSE06 the program warned of a possible lower state, with a gap or unpaired spins, though true metals can get that warning too. None was searched for. For a field along at least one axis, the Hall coefficient's sign depends on the scattering.", "r²SCAN": -2.06, "PBEsol": -1.96, "LAK": -2.24, "HSE06": -2.27, "r²SCAN with spin–orbit coupling": -2.04}, {"member": "Ni2Ga (P6_3/mmc)", "note": "In HSE06 the program warned of a possible lower state, with a gap or unpaired spins, though true metals can get that warning too. None was searched for. Its lattice has imaginary harmonic phonons at 295 K in r²SCAN, of up to 6.1i meV. Whether the real crystal keeps this structure wasn't calculated. For a field along at least one axis, the Hall coefficient's sign depends on the scattering. In r²SCAN its bands' parts of the mean Hall coefficient for equal paths nearly cancel, so unequal scattering could change even its sign. In r²SCAN its ρλ differs 2.5-fold between directions, so a polycrystal's Hall coefficient can lie far from this mean.", "r²SCAN": 0.334, "PBEsol": 0.325, "LAK": 0.331, "HSE06": 0.301, "r²SCAN with spin–orbit coupling": 0.32}], "agreement": {"margin": 0.05, "all methods": {"on_each_member's_sign": {"agree": 5, "disagree": 0}, "on_each_pair's_order": {"agree": 9, "disagree": 1}}, "PBEsol against r²SCAN": {"on_each_member's_sign": {"agree": 5, "disagree": 0}, "on_each_pair's_order": {"agree": 10, "disagree": 0}, "mean_difference": 0.162, "mean_absolute_difference_as_percent_of_the_mean_size": 18.6, "mean_absolute_difference_in_changes_between_members_as_percent_of_their_mean_size": 20.7}, "LAK against r²SCAN": {"on_each_member's_sign": {"agree": 5, "disagree": 0}, "on_each_pair's_order": {"agree": 9, "disagree": 1}, "mean_difference": -0.147, "mean_absolute_difference_as_percent_of_the_mean_size": 27.4, "mean_absolute_difference_in_changes_between_members_as_percent_of_their_mean_size": 32.0}, "HSE06 against r²SCAN": {"on_each_member's_sign": {"agree": 5, "disagree": 0}, "on_each_pair's_order": {"agree": 10, "disagree": 0}, "mean_difference": -0.193, "mean_absolute_difference_as_percent_of_the_mean_size": 19.2, "mean_absolute_difference_in_changes_between_members_as_percent_of_their_mean_size": 15.8}, "r²SCAN with spin–orbit coupling against r²SCAN": {"on_each_member's_sign": {"agree": 5, "disagree": 0}, "on_each_pair's_order": {"agree": 10, "disagree": 0}, "mean_difference": 0.0556, "mean_absolute_difference_as_percent_of_the_mean_size": 4.7, "mean_absolute_difference_in_changes_between_members_as_percent_of_their_mean_size": 5.3}}}, {"quantity": "the mean weak-field Hall coefficient at 295 K, for equal relaxation times, in 1e-10 m³/C", "methods_and_checks": ["Plane-wave PAW DFT, on perfect crystals at zero pressure, some of which may really be disordered, or stable only at another pressure or temperature. The main method is r²SCAN. Every method takes the main one's 0 K lattice. The transport is semiclassical, and the scattering isn't calculated: all states are assumed to have equal times. The mean is a third of the Hall tensor's trace, and is negative for electrons. Our Hall coefficients missed their lab check, which was fixed beforehand for equal paths. In 15 nonmagnetic compounds at room temperature, two of them silicides and none an aluminide, the main method's differed from the measured ones by a median 59%, with one sign wrong, and 5 of 14 elements' signs were wrong too. For equal times the compounds' differed by 57%, with no sign wrong. With the phonons' own scattering they differed by 39%, with no sign wrong, in the 14 that gave a value. Most of the measurements are of films or were read off figures, and three doubtful ones were left out. Other studies of three of our worst misses, which we looked for only afterwards, differ from those used by up to tenfold and lie nearer to ours, so these figures may overstate our errors up to twofold."], "members": [{"member": "NiGa5 (I4/mcm)", "note": "The mean Hall coefficient's sign depends on the scattering: r²SCAN's for equal paths is the opposite of that for equal times, and so may be wrong. In r²SCAN its bands' parts of the mean Hall coefficient for equal paths nearly cancel, so unequal scattering could change even its sign. In r²SCAN its ρλ differs 2.6-fold between directions, so a polycrystal's Hall coefficient can lie far from this mean.", "r²SCAN": 3.65, "PBEsol": 3.5, "LAK": 3.41, "HSE06": 2.58, "r²SCAN with spin–orbit coupling": 3.81}, {"member": "Ni2Ga3 (P-3m1)", "note": "In HSE06 the program warned of a possible lower state, with a gap or unpaired spins, though true metals can get that warning too. None was searched for.", "r²SCAN": 2.99, "PBEsol": 2.88, "LAK": 3.2, "HSE06": 2.55, "r²SCAN with spin–orbit coupling": 3.02}, {"member": "Ni13Ga9 (C2/m)", "note": "In HSE06 the program warned of a possible lower state, with a gap or unpaired spins, though true metals can get that warning too. None was searched for. In r²SCAN its bands' parts of the mean Hall coefficient for equal paths nearly cancel, so unequal scattering could change even its sign. In LAK the Hall tensor's terms change sharply with energy, which our row of energies may not resolve, so at 295 K it may be 10% off or more.", "r²SCAN": 0.022, "PBEsol": -0.041, "LAK": 0.151, "HSE06": -0.02, "r²SCAN with spin–orbit coupling": 0.008}, {"member": "Ni5Ga3 (Cmmm)", "note": "In HSE06 the program warned of a possible lower state, with a gap or unpaired spins, though true metals can get that warning too. None was searched for. For a field along at least one axis, the Hall coefficient's sign depends on the scattering.", "r²SCAN": -0.453, "PBEsol": -0.423, "LAK": -0.599, "HSE06": -0.752, "r²SCAN with spin–orbit coupling": -0.452}, {"member": "Ni2Ga (P6_3/mmc)", "note": "In HSE06 the program warned of a possible lower state, with a gap or unpaired spins, though true metals can get that warning too. None was searched for. Its lattice has imaginary harmonic phonons at 295 K in r²SCAN, of up to 6.1i meV. Whether the real crystal keeps this structure wasn't calculated. For a field along at least one axis, the Hall coefficient's sign depends on the scattering. In r²SCAN its bands' parts of the mean Hall coefficient for equal paths nearly cancel, so unequal scattering could change even its sign. In r²SCAN its ρλ differs 2.5-fold between directions, so a polycrystal's Hall coefficient can lie far from this mean.", "r²SCAN": 0.302, "PBEsol": 0.287, "LAK": 0.296, "HSE06": 0.489, "r²SCAN with spin–orbit coupling": 0.306}], "agreement": {"margin": 0.05, "all methods": {"on_each_member's_sign": {"agree": 4, "disagree": 0, "too_close_to_tell": 1}, "on_each_pair's_order": {"agree": 9, "disagree": 0, "too_close_to_tell": 1}}, "PBEsol against r²SCAN": {"on_each_member's_sign": {"agree": 4, "disagree": 0, "too_close_to_tell": 1}, "on_each_pair's_order": {"agree": 10, "disagree": 0}, "mean_difference": -0.0616, "mean_absolute_difference_as_percent_of_the_mean_size": 5.0, "mean_absolute_difference_in_changes_between_members_as_percent_of_their_mean_size": 4.1}, "LAK against r²SCAN": {"on_each_member's_sign": {"agree": 4, "disagree": 0, "too_close_to_tell": 1}, "on_each_pair's_order": {"agree": 10, "disagree": 0}, "mean_difference": -0.0106, "mean_absolute_difference_as_percent_of_the_mean_size": 9.9, "mean_absolute_difference_in_changes_between_members_as_percent_of_their_mean_size": 10.5}, "HSE06 against r²SCAN": {"on_each_member's_sign": {"agree": 4, "disagree": 0, "too_close_to_tell": 1}, "on_each_pair's_order": {"agree": 9, "disagree": 0, "too_close_to_tell": 1}, "mean_difference": -0.333, "mean_absolute_difference_as_percent_of_the_mean_size": 27.5, "mean_absolute_difference_in_changes_between_members_as_percent_of_their_mean_size": 26.1}, "r²SCAN with spin–orbit coupling against r²SCAN": {"on_each_member's_sign": {"agree": 4, "disagree": 0, "too_close_to_tell": 1}, "on_each_pair's_order": {"agree": 10, "disagree": 0}, "mean_difference": 0.0362, "mean_absolute_difference_as_percent_of_the_mean_size": 2.8, "mean_absolute_difference_in_changes_between_members_as_percent_of_their_mean_size": 3.4}}}, {"quantity": "the transverse magnetoresistance at 295 K, in 10 T and for a path of 10 nm, in %", "methods_and_checks": ["Plane-wave PAW DFT, on perfect crystals at zero pressure, some of which may really be disordered, or stable only at another pressure or temperature. The main method is r²SCAN. Every method takes the main one's 0 K lattice. The transport is semiclassical, and the scattering isn't calculated: all states are assumed to have equal paths. It's a mean over three axes at right angles, and has no lab check."], "members": [{"member": "NiGa5 (I4/mcm)", "r²SCAN": 4.1, "PBEsol": 4.1, "LAK": 4.2, "HSE06": 4.0, "r²SCAN with spin–orbit coupling": 3.9}, {"member": "Ni2Ga3 (P-3m1)", "note": "In HSE06 the program warned of a possible lower state, with a gap or unpaired spins, though true metals can get that warning too. None was searched for.", "r²SCAN": 0.78, "PBEsol": 0.79, "LAK": 0.78, "HSE06": 0.79, "r²SCAN with spin–orbit coupling": 0.76}, {"member": "Ni13Ga9 (C2/m)", "note": "In HSE06 the program warned of a possible lower state, with a gap or unpaired spins, though true metals can get that warning too. None was searched for.", "r²SCAN": 2.9, "PBEsol": 3.1, "LAK": 2.6, "HSE06": 3.2, "r²SCAN with spin–orbit coupling": 2.7}, {"member": "Ni5Ga3 (Cmmm)", "note": "In HSE06 the program warned of a possible lower state, with a gap or unpaired spins, though true metals can get that warning too. None was searched for.", "r²SCAN": 1.3, "PBEsol": 1.3, "LAK": 1.2, "HSE06": 1.2, "r²SCAN with spin–orbit coupling": 1.2}, {"member": "Ni2Ga (P6_3/mmc)", "note": "In HSE06 the program warned of a possible lower state, with a gap or unpaired spins, though true metals can get that warning too. None was searched for. Its lattice has imaginary harmonic phonons at 295 K in r²SCAN, of up to 6.1i meV. Whether the real crystal keeps this structure wasn't calculated.", "r²SCAN": 0.43, "PBEsol": 0.46, "LAK": 0.39, "HSE06": 0.44, "r²SCAN with spin–orbit coupling": 0.63}], "agreement": {"margin": 0.01, "all methods": {"on_each_member's_sign": {"agree": 5, "disagree": 0}, "on_each_pair's_order": {"agree": 10, "disagree": 0}}, "PBEsol against r²SCAN": {"on_each_member's_sign": {"agree": 5, "disagree": 0}, "on_each_pair's_order": {"agree": 10, "disagree": 0}, "mean_difference": 0.048, "mean_absolute_difference_as_percent_of_the_mean_size": 2.5, "mean_absolute_difference_in_changes_between_members_as_percent_of_their_mean_size": 4.5}, "LAK against r²SCAN": {"on_each_member's_sign": {"agree": 5, "disagree": 0}, "on_each_pair's_order": {"agree": 10, "disagree": 0}, "mean_difference": -0.068, "mean_absolute_difference_as_percent_of_the_mean_size": 5.7, "mean_absolute_difference_in_changes_between_members_as_percent_of_their_mean_size": 9.5}, "HSE06 against r²SCAN": {"on_each_member's_sign": {"agree": 5, "disagree": 0}, "on_each_pair's_order": {"agree": 10, "disagree": 0}, "mean_difference": 0.024, "mean_absolute_difference_as_percent_of_the_mean_size": 5.5, "mean_absolute_difference_in_changes_between_members_as_percent_of_their_mean_size": 9.6}, "r²SCAN with spin–orbit coupling against r²SCAN": {"on_each_member's_sign": {"agree": 5, "disagree": 0}, "on_each_pair's_order": {"agree": 10, "disagree": 0}, "mean_difference": -0.064, "mean_absolute_difference_as_percent_of_the_mean_size": 7.6, "mean_absolute_difference_in_changes_between_members_as_percent_of_their_mean_size": 10.4}}}, {"quantity": "the mean weak-field Hall coefficient at 295 K, for the phonons' own scattering, in 1e-10 m³/C", "methods_and_checks": ["Plane-wave PAW DFT, on perfect crystals at zero pressure, some of which may really be disordered, or stable only at another pressure or temperature. The main method is r²SCAN. The linearised Boltzmann equation was solved at 295 K, at each functional's own 0 K lattice and without spin–orbit coupling, with harmonic phonons and their couplings from density-functional perturbation theory. It leaves out thermal expansion, anharmonicity, defects and all other scattering. The mean is a third of the Hall tensor's trace, and is negative for electrons. Our Hall coefficients missed their lab check, which was fixed beforehand for equal paths. In 15 nonmagnetic compounds at room temperature, two of them silicides and none an aluminide, the main method's differed from the measured ones by a median 59%, with one sign wrong, and 5 of 14 elements' signs were wrong too. For equal times the compounds' differed by 57%, with no sign wrong. With the phonons' own scattering they differed by 39%, with no sign wrong, in the 14 that gave a value. Most of the measurements are of films or were read off figures, and three doubtful ones were left out. Other studies of three of our worst misses, which we looked for only afterwards, differ from those used by up to tenfold and lie nearer to ours, so these figures may overstate our errors up to twofold."], "members": [{"member": "Ni2Ga3 (P-3m1)", "note": "In HSE06 the program warned of a possible lower state, with a gap or unpaired spins, though true metals can get that warning too. None was searched for.", "r²SCAN": 2.58}, {"member": "Ni5Ga3 (Cmmm)", "note": "In HSE06 the program warned of a possible lower state, with a gap or unpaired spins, though true metals can get that warning too. None was searched for.", "r²SCAN": -1.11}, {"member": "Ni2Ga (P6_3/mmc)", "note": "In HSE06 the program warned of a possible lower state, with a gap or unpaired spins, though true metals can get that warning too. None was searched for. Its lattice has imaginary harmonic phonons at 295 K in r²SCAN, of up to 6.1i meV. Whether the real crystal keeps this structure wasn't calculated. In r²SCAN its ρλ differs 2.5-fold between directions, so a polycrystal's Hall coefficient can lie far from this mean. There's no value in r²SCAN."}]}]}